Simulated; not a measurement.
{"formula": "LaScSi3", "space_group": "Cmcm", "property": "plasma frequency and Fermi velocity", "method": {"name": "r²SCAN", "program": "The DFT code and BoltzTraP2 26.3.1", "known_error": "In our tests on 28 metals, its plasma frequencies missed the measured ones by 13% in the median and were mostly too high, most of all in the magnets Fe and FeSn, at 1.7 and 2.6 times the measured."}, "notes": ["BoltzTraP2 interpolated the bands from 3450 irreducible k-points. The sums over the Fermi surface are at 300 K, without spin–orbit coupling. The plasma frequency is Drude's, unscreened. All electrons are taken to have one mean free path λ, which isn't calculated. Correlations that make electrons heavier are left out."], "values": {"plasma_frequency_eV": 3.13, "rms_fermi_velocity_1e5_m_per_s": 4.33, "resistivity_times_mean_free_path_1e-16_ohm_m2": 23.8, "lowest_plasma_frequency_eV": 2.48, "highest_plasma_frequency_eV": 4.02, "resistivity_times_mean_free_path_along_best_axis_1e-16_ohm_m2": 15.2, "resistivity_times_mean_free_path_along_worst_axis_1e-16_ohm_m2": 33.4}, "structure": {"cell": {"a": 4.282, "b": 24.149, "c": 3.915}, "sites": [["La", "4c", 0, 0.0739, 0.25], ["Sc", "4c", 0, 0.7967, 0.25], ["Si", "4c", 0, 0.3742, 0.25], ["Si", "4c", 0, 0.4734, 0.25], ["Si", "4c", 0, 0.6845, 0.25]], "relaxed_in": "r²SCAN", "starting_structure": "a calculated one from the Alexandria database"}, "ground_state": {"method": "r²SCAN", "program": "dft", "energy_above_hull_meV_per_atom": 53, "magnetic_order": "none"}, "notes_on_the_results": {"notes": ["The plasma frequency is 4.02 eV along c, 2.68 along b and 2.48 along a, with a root mean square of 3.13. On their own k-mesh, these sums have 0.40 states per eV and atom at the Fermi level.", "The resistivity times λ is 15.2 × 10⁻¹⁶ Ω m² along c, 33.0 along a and 33.4 along b, with a harmonic mean of 23.8."]}, "run_times": {"this_property": ["r²SCAN single point with band energies, 10 runs (10 atoms, 224 k-points): from 9 s (bands at 81 k-points) to 36 s (bands at 1,725 k-points) on 16 vCPUs (AMD EPYC), summing to 3.6 min.", "BoltzTraP2, band interpolation and Boltzmann transport, 4 runs (10 atoms, 7 bands): from 3 s (81 irreducible k-points) to 8 s (1,209 irreducible k-points) on 4 vCPUs (Intel Xeon), summing to 18 s.", "BoltzTraP2, band interpolation and Boltzmann transport (10 atoms, 7 bands, 3,450 irreducible k-points): 37 s on 32 vCPUs (AMD EPYC).", "Together these used 79 vCPU-minutes."]}}